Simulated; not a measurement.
{"formula": "SrGeS2", "space_group": "Pm", "property": "orbital make-up of the electronic states", "method": {"name": "r²SCAN, with Löwdin's projections of the states", "program": "our DFT code", "known_error": "In our tests on 61 crystals, our DFT code and VASP agreed within 0.05 eV on a centre and 1 point on a share nine times in ten, but another choice of orbitals often changes a share by 10 to 60% of itself, and typically moves a centre by 0.1 eV, or by 0.3 for an early metal's d and 0.7 for a metal's p."}, "notes": ["Our DFT code projects the states on free atoms' orbitals, made orthogonal by Löwdin's method, and our own script averages over energy, so counts and shares are approximate.", "A shell's centre is the mean energy of the middle 80% of its filled states, over all its element's atoms, and its marks are the means around their 10% and 90% points. Its count includes its share of the bonds, so a formally empty shell has one too.", "Energies are from the valence-band top, and states are counted down to −17 eV. A shell may have gaps between its marks, so its centre is a mean and needn't be a level. Weight in a distant band can pull a mark far out, and the centre too.", "The shares of the highest filled and the lowest empty state are means over any states that are degenerate with them. Those within 0.3 eV can differ, since a flatter band nearby can outweigh that state.", "The rest of the states lies in shells that aren't named, such as most elements' outer s, or in no orbital, as between the atoms. Most metals' empty p shells aren't projected on, so their neighbours' counts and shares take in part of that weight.", "The empty d shell of Sr is projected on for the shares, and not for the counts.", "The d shell of Sr is wide enough to take in part of the neighbours' states, so its weight in the filled states can be too high."], "structure": {"cell": {"a": 4.174, "b": 4.06, "c": 5.79, "beta": 106.62}, "sites": [["Sr", "1a", 0, 0, 0], ["Ge", "1b", 0.369, 0.5, 0.4667], ["S", "1a", 0.7091, 0, 0.4406], ["S", "1b", 0.4555, 0.5, 0.873]], "relaxed_in": "r²SCAN", "starting_structure": "a calculated one from the Alexandria database"}, "values": {"filled_shells": {"Ge 4s": {"electrons_per_atom": 1.7, "centre_eV": -7.14, "lower_mark_eV": -12.8, "upper_mark_eV": -0.9}, "Ge 4p": {"electrons_per_atom": 2.1, "centre_eV": null, "lower_mark_eV": null, "upper_mark_eV": -0.8}, "S 3p": {"electrons_per_atom": 4.9, "centre_eV": -2.65, "lower_mark_eV": -5.1, "upper_mark_eV": -1.2}}, "shares_within_0.3_eV_of_the_valence_band_top_percent": {"S 3p": 57, "Ge 4s": 21, "Ge 4p": 14, "Sr 4d": 4, "the rest": 3}, "shares_within_0.3_eV_of_the_conduction_band_bottom_percent": {"Ge 4p": 67, "S 3p": 7, "Sr 4d": 5, "Ge 4s": 4, "the rest": 17}, "shares_of_the_highest_filled_state_percent": {"S 3p": 57, "Ge 4s": 27, "Ge 4p": 10, "Sr 4d": 4, "the rest": 2}, "shares_of_the_lowest_empty_state_percent": {"Ge 4p": 70, "S 3p": 5, "Sr 4d": 4, "Ge 4s": 2, "the rest": 19}}, "ground_state": {"method": "r²SCAN", "program": "our DFT code", "energy_above_hull_meV_per_atom": 68, "magnetic_order": "none"}, "notes_on_the_results": {"notes": ["Part of Ge 4p lies far down, among the s bands, which pull its lower mark down to −12.2 eV, and can pull its centre too, which comes out at −4.03 eV, so neither is given as a value.", "The remaining notes are on the crystal's structure and ground state.", "At its size, the gap in r²SCAN is typically 20 to 40% too narrow, by our tests, and can be under half the real one."]}, "run_times": {"this_property": ["Our DFT code, r²SCAN single point with density of states, 2 runs (4 atoms, 210 k-points, 1,960-point k-mesh for the density of states): 16 to 19 s each on 16 vCPUs (AMD EPYC).", "Of these, the runs added for the analysis of the shells (methods run: r²SCAN) used 4.3 vCPU-minutes.", "Of these, the runs added for the analysis of the band edges (methods run: r²SCAN) used 5.1 vCPU-minutes.", "A calculation may also rest on runs that weren't added for it."]}}